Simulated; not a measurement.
{"formula": "K3Ag2F7", "space_group": "Ccce", "property": "orbital make-up of the electronic states", "method": {"name": "r²SCAN, with Löwdin's projections of the states", "program": "our DFT code", "known_error": "In our tests on 61 crystals, our DFT code and VASP agreed within 0.05 eV on a centre and 1 point on a share nine times in ten, but another choice of orbitals often changes a share by 10 to 60% of itself, and typically moves a centre by 0.1 eV, or by 0.3 for an early metal's d and 0.7 for a metal's p."}, "notes": ["Our DFT code projects the states on free atoms' orbitals, made orthogonal by Löwdin's method, and our own script averages over energy, so counts and shares are approximate.", "A shell's centre is the mean energy of the middle 80% of its filled states, over all its element's atoms, and its marks are the means around their 10% and 90% points. Its count includes its share of the bonds, so a formally empty shell has one too.", "What a shell has below the lowest energy that is counted, as in the 2s bands of N, O and F, is left out, so its count can be short.", "Energies are from the Fermi level, and states are counted down to −12 eV, or −17 for K 3p. A shell may have gaps between its marks, so its centre is a mean and needn't be a level. Weight in a distant band can pull a mark far out, and the centre too.", "Densities of states are of both spins, and are converged to about 5%, except beside narrow peaks and in dips. Those at the Fermi level are averaged over about 0.1 eV, so beside a steep edge they take in its tail.", "The empty d shell of K isn't projected on, though those of Ca, Sr and Ba are. So the other atoms' figures take in part of that weight, and can read up to about a fifth higher than they would beside one of those three.", "The rest of the states lies in shells that aren't named, such as most elements' outer s, or in no orbital, as between the atoms. Most metals' empty p shells aren't projected on, so their neighbours' counts and shares take in part of that weight."], "caution": "The crystal's structure or ground state is in some doubt; see the notes after the results.", "values": {"filled_shells": {"K 3p": {"electrons_per_atom": 6.0, "centre_eV": -12.32, "lower_mark_eV": -12.5, "upper_mark_eV": -12.2}, "Ag 4d": {"electrons_per_atom": 9.3, "centre_eV": -2.95, "lower_mark_eV": -5.6, "upper_mark_eV": -1.0}, "F 2p": {"electrons_per_atom": 5.7, "centre_eV": -3.74, "lower_mark_eV": -5.6, "upper_mark_eV": -2.0}}, "states_at_the_fermi_level_per_eV_per_atom": 0.23, "mean_states_per_eV_per_atom_in_ranges_from_the_fermi_level": {"−1.5 to 0 eV": 0.25, "−0.3 to 0 eV": 0.24, "0 to 0.3 eV": 0.26, "0 to 1.5 eV": 0.11}, "shares_at_the_fermi_level_percent": {"Ag 4d": 56, "F 2p": 42, "the rest": 2}, "states_at_the_fermi_level_per_eV_per_atom_of_its_element": {"Ag 4d": 0.77, "F 2p": 0.16}}, "structure": {"origin_choice": 2, "cell": {"a": 6.115, "b": 21.645, "c": 6.114}, "sites": [["K", "4a", 0, 0.25, 0.25], ["K", "8f", 0, 0.0671, 0.25], ["Ag", "8f", 0, 0.651, 0.25], ["F", "4b", 0, 0.25, 0.75], ["F", "8f", 0, 0.5507, 0.25], ["F", "16i", 0.2357, 0.1542, 0.0138]], "relaxed_in": "r²SCAN", "starting_structure": "a measured one from the Crystallography Open Database"}, "ground_state": {"method": "r²SCAN", "program": "our DFT code", "energy_above_hull_meV_per_atom": 15, "magnetic_order": "none"}, "notes_on_the_results": {"notes": ["Within 1.5 eV of the Fermi level the density of states, per eV and atom and averaged over about 0.1 eV, is highest (0.39) at +0.40 eV. Within 1.5 eV of the Fermi level it is lowest (0.000) at the upper end of that range.", "The remaining notes are on the crystal's structure and ground state.", "By the formula's charges, there are holes on its Ag or its anions, which r²SCAN may spread too far. So the real crystal may have moments or a gap, as most other salts with such holes do in our calculations."]}, "run_times": {"this_property": ["Our DFT code, r²SCAN single point with density of states (24 atoms, 6×6×6 k-mesh, 11×11×11 k-mesh for the density of states): 69 s on 16 vCPUs (AMD EPYC)."]}}